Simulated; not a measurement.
{"formula": "BaLa2In2Se7", "space_group": "Pbam", "property": "the gap and the moments in a hybrid functional", "method": {"name": "a hybrid functional, starting from the crystal as relaxed in r²SCAN+rVV10", "program": "dft", "settings": {"hybrid": "PBE0"}, "run_in": "PBE0", "as_run": ["The DFT code calculated the crystal as relaxed in r²SCAN+rVV10, with no atom moved, in PBE0, which has 25% exact exchange at every range, with the rest of exchange and correlation from PBE."], "in_general": "Bands and any moments are made self-consistent in the hybrid from the ground state's magnetic order, with atoms held and without spin–orbit coupling. The less a crystal screens, the more exact exchange it needs. In our tests against 125 nonmagnetic solids' measured gaps, HSE06 was mostly nearer where PBE0 gave under 5 eV, which averaged 0.5 too wide. PBE0 was nearer above. Beyond 6.5 eV both fell short. The DFT code gives the levels and the moments, and our own scripts find the band edges among them."}, "notes": ["The DFT code calculated the crystal as relaxed in r²SCAN+rVV10, with no atom moved, in PBE0, which has 25% exact exchange at every range, with the rest of exchange and correlation from PBE."], "values": {"band_gap_by_PBE0_in_eV": 2.16}, "structure": {"cell": {"a": 12.138, "b": 12.955, "c": 4.207}, "sites": [["Ba", "2a", 0, 0, 0], ["La", "4g", 0.1184, 0.3566, 0], ["In", "4h", 0.2132, 0.6207, 0.5], ["Se", "2d", 0, 0.5, 0.5], ["Se", "4g", 0.1409, 0.717, 0], ["Se", "4h", 0.08, 0.1939, 0.5], ["Se", "4h", 0.2109, 0.9344, 0.5]], "relaxed_in": "r²SCAN+rVV10", "starting_structure": "a calculated one from the Open Quantum Materials Database"}, "notes_on_the_results": {"notes": ["Band gap (PBE0): 2.16 eV, direct, at Γ. r²SCAN+rVV10's own gap is 1.17 eV, and direct."]}, "run_times": {"this_calculation": ["PBE0 single point with band energies (24 atoms, 24 k-points, bands at 3 k-points): 93 s on 32 vCPUs (AMD EPYC)."]}}